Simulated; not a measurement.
{"formula": "Ca2HgOsO6", "space_group": "R3", "property": "orbital make-up of the electronic states", "method": {"name": "r²SCAN, with Löwdin's projections of the states", "program": "our DFT code", "known_error": "In our tests on 61 crystals, our DFT code and VASP agreed within 0.05 eV on a centre and 1 point on a share nine times in ten, but another choice of orbitals often changes a share by 10 to 60% of itself, and typically moves a centre by 0.1 eV, or by 0.3 for an early metal's d and 0.7 for a metal's p."}, "notes": ["Our DFT code projects the states on free atoms' orbitals, made orthogonal by Löwdin's method, and our own script averages over energy, so counts and shares are approximate.", "A shell's centre is the mean energy of the middle 80% of its filled states, over all its element's atoms, and its marks are the means around their 10% and 90% points. Its count includes its share of the bonds, so a formally empty shell has one too.", "What a shell has below the lowest energy that is counted, as in the 2s bands of N, O and F, is left out, so its count can be short.", "Energies are from the valence-band top, and states are counted down to −12 eV, or −17 for Hg 5d. A shell may have gaps between its marks, so its centre is a mean and needn't be a level. Weight in a distant band can pull a mark far out, and the centre too.", "The shares of the highest filled and the lowest empty state are means over any states that are degenerate with them. Those within 0.3 eV can differ, since a flatter band nearby can outweigh that state.", "The rest of the states lies in shells that aren't named, such as most elements' outer s, or in no orbital, as between the atoms. Most metals' empty p shells aren't projected on, so their neighbours' counts and shares take in part of that weight.", "The empty d shell of Ca is projected on for the shares, and not for the counts.", "The d shell of Ca is wide enough to take in part of the neighbours' states, so its weight in the filled states can be too high.", "These states are calculated without spin–orbit coupling, which would split Hg 5d and Os 5d.", "The remaining notes are on the crystal's structure and ground state.", "The magnetic orders were compared without spin–orbit coupling, which is strong on Os, and can change which is lowest.", "r²SCAN can choose the wrong magnetic order, or give one to a crystal that really has none."], "caution": "The crystal's structure or ground state is in some doubt; see the notes after the results.", "structure": {"cell": {"a": 5.698, "c": 15.478}, "sites": [["Ca", "3a", 0, 0, 0], ["Ca", "3a", 0, 0, 0.485], ["Hg", "3a", 0, 0, 0.2273], ["Os", "3a", 0, 0, 0.7991], ["O", "9b", 0, 0.2843, 0.7406], ["O", "9b", 0.0762, 0.6829, 0.5501]], "relaxed_in": "r²SCAN", "starting_structure": "a calculated one from the Alexandria database"}, "values": {"filled_shells": {"Hg 5d": {"electrons_per_atom": 9.8, "centre_eV": -6.51, "lower_mark_eV": -7.3, "upper_mark_eV": -4.2}, "Os 5d": {"electrons_per_atom": 5.0, "centre_eV": -5.35, "lower_mark_eV": -7.2, "upper_mark_eV": -0.2}, "O 2p": {"electrons_per_atom": 5.0, "centre_eV": -3.57, "lower_mark_eV": -6.6, "upper_mark_eV": -1.7}}, "shares_within_0.3_eV_of_the_valence_band_top_percent": {"O 2p": 46, "Os 5d": 43, "Ca 3d": 3, "Hg 5d": 1, "the rest": 8}, "shares_within_0.3_eV_of_the_conduction_band_bottom_percent": {"Os 5d": 46, "O 2p": 44, "Ca 3d": 3, "Hg 5d": 1, "the rest": 6}, "shares_of_the_highest_filled_state_percent": {"O 2p": 48, "Os 5d": 43, "Ca 3d": 3, "Hg 5d": 1, "the rest": 6}, "shares_of_the_lowest_empty_state_percent": {"Os 5d": 46, "O 2p": 42, "Ca 3d": 4, "Hg 5d": 1, "the rest": 8}}, "ground_state": {"method": "r²SCAN", "program": "our DFT code", "energy_above_hull_meV_per_atom": 47, "magnetic_order": "antiferromagnetic", "kind_of_order_is_decided_in_this_method": false}, "notes_on_the_results": {"notes": ["The remaining notes are on the crystal's structure and ground state.", "The magnetic order is undecided, since the states that were compared may fill their orbitals differently.", "In its magnetic order, a distortion strains the crystal by up to 0.7% and shifts atoms by up to 0.06 Å, which is averaged out in the structure that is given.", "Without a U, the gap in r²SCAN of a compound with moments on an open d shell can be several times too narrow."]}, "run_times": {"this_property": ["Our DFT code, r²SCAN single point with density of states, 2 runs (20 atoms, 100 k-points, 630-point k-mesh for the density of states, spin-polarised): 3.6 to 4.6 min each on 16 vCPUs.", "Of these, the runs added for the analysis of the shells (methods run: r²SCAN) used 73 vCPU-minutes.", "Of these, the runs added for the analysis of the band edges (methods run: r²SCAN) used 58 vCPU-minutes.", "A calculation may also rest on runs that weren't added for it."]}}